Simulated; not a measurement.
{"formula": "Ca2In2O5", "space_group": "Ima2", "property": "Pockels effect", "method": {"name": "r²SCAN perturbation theory for χ⁽²⁾, the Raman tensors, the Born charges and the vibrations at Γ, in a clamped cell at 0 K and at low optical frequency", "program": "The DFT code, with our own scripts for combining those by Veithen, Gonze and Ghosez's formula", "known_error": "In our tests on ten bulk crystals with gaps over 1.5 eV in r²SCAN, a main entry was typically 16% from the measured one and 0.6 to 1.3 times it, but three or four times off against films of AlN and GaN, and other entries were rougher."}, "notes": ["r is in Voigt's notation, with x, y and z along a, b and c. Symmetry gives the entries that aren't listed, and all change sign in the inverted crystal.", "Each largest value is over all polarisations of the light and directions of the field. The field's sense, which isn't given, is the one that makes r positive, and its parts' signs follow that.", "A field E changes the refractive index n by −n³rE/2.", "The remaining notes are on the crystal's structure and ground state.", "The gap of an oxide of Zn, Cd, In or tetravalent Sn in r²SCAN is often half the real one."], "caution": "The crystal's structure or ground state is in some doubt; see the notes after the results.", "values": {"largest_r_pm_per_V": 2.51, "largest_n3r_pm_per_V": 19.4, "largest_n3r_over_the_permittivity_along_the_field_pm_per_V": 1.42, "of_the_largest_r": {"light_polarised": "along c", "field": "along c", "electrons_part_pm_per_V": 0.37, "ions_part_pm_per_V": 2.15, "clamped_permittivity_along_the_field": 13.7, "vibrations_that_give_most": [{"frequency_cm-1": 209, "part_pm_per_V": 0.9, "kinetic_energy": "58% on Ca, 29% on O and 13% on In"}, {"frequency_cm-1": 315, "part_pm_per_V": 0.49, "kinetic_energy": "61% on O and 38% on Ca"}, {"frequency_cm-1": 245, "part_pm_per_V": 0.42, "kinetic_energy": "60% on O, 21% on Ca and 19% on In"}]}, "r_pm_per_V": {"r33": -2.51, "r51": 1.49, "r13": 1.0, "r42": 0.49, "r23": 0.23}, "electrons_parts_pm_per_V": {"r33": -0.37, "r51": 0.56, "r13": 0.55, "r42": 0.07, "r23": 0.07}, "ions_parts_pm_per_V": {"r33": -2.15, "r51": 0.93, "r13": 0.45, "r42": 0.42, "r23": 0.16}, "refractive_indices_for_light_polarised": {"along a": 1.989, "along b": 1.969, "along c": 1.977}}, "structure": {"cell": {"a": 15.039, "b": 5.889, "c": 5.76}, "sites": [["Ca", "8c", 0.1103, 0.0164, 0], ["In", "4a", 0, 0, 0.4731], ["In", "4b", 0.25, 0.547, 0.0196], ["O", "4b", 0.25, 0.619, 0.38], ["O", "8c", 0.0335, 0.7393, 0.2292], ["O", "8c", 0.1395, 0.1137, 0.4018]], "relaxed_in": "r²SCAN", "starting_structure": "a guess, made by putting other elements into another crystal's structure, and relaxing or resizing it with learned potentials"}, "ground_state": {"method": "r²SCAN", "program": "dft", "energy_above_hull_meV_per_atom": 101, "magnetic_order": "none"}, "notes_on_the_results": {"notes": ["The electrons' response keeps r²SCAN's own gap, which is about 1.5 eV on its k-mesh, though a mesh can miss the band edges. The cell is clamped, as above its acoustic resonances, so the part that a piezoelectric strain adds is left out.", "The product n³r is largest for about the same light and field as r.", "The ratio of n³r to the clamped permittivity along the field is largest for about the same light and field as r.", "The remaining notes are on the crystal's structure and ground state.", "In a separate calculation of its elastic constants at 0 K, a strain lowered the structure's energy, so it came out mechanically unstable. These values are for it undistorted.", "Another structure of this formula, one from the Materials Project in space group Pnma, lies 31 meV per atom below the crystal."]}, "run_times": {"this_property": ["r²SCAN DFPT Raman tensors and χ⁽²⁾ with their ground state (18 atoms, 4×4×4 k-mesh, 7×7×7 k-mesh for the density and further k-points of its own for the field's response): 11 min on 16 vCPUs (Intel Xeon).", "r²SCAN DFPT Γ-point phonons, permittivity and Born charges with their ground state (18 atoms, 64 k-points, further k-points of its own for the field's response): 2.5 min on 16 vCPUs (Intel Xeon).", "Together these used 3.7 vCPU-hours."]}}